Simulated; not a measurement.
{"formula": "Hf3B2Bi", "space_group": "P6_3/mmc", "property": "optical response and colour of a metal", "method": {"name": "r²SCAN", "program": "dft", "known_error": "In our tests on 21 metals, its reflectance near 633 nm missed the measured one by 4 percentage points in the median, but by 19 to 28 in copper, TiN and AuAl₂, and in an earlier test by 38 in VN."}, "notes": ["The spectrum is that of independent particles, without local fields or spin–orbit coupling. The free electrons' damping isn't calculated, but taken as 0.1 eV. The transitions between bands are smeared by 0.1 eV, and their lifetimes, which would smooth peaks and dips, are left out.", "A reflectance is a flat surface's at normal incidence, and the colour is that of its mirror reflection in daylight. They and ε are means over polarisations. The film is free-standing and has that mean ε, and the sunlight is AM1.5G. The sphere is far smaller than the wavelength, and a value for a range is a mean over photon energy.", "The lowest plasmon is taken as the first energy at which ε₁ rises through zero with an ε₂ under 2, or under 5 if that zero is sharp. The strongest peak of energy loss can lie far higher. Over 8 eV ε₁ often grazes zero, so the plasmon can be many eV wide, and another zero could have counted. Its energy hasn't been tested against measurement."], "values": {"unscreened_plasma_energy_of_free_electrons_eV": 3.85, "least_unscreened_plasma_energy_over_polarisations_eV": 2.65, "polarisation_of_plasmon_and_onset": "across c", "lowest_plasmon_eV": 18.37, "interband_onset_eV": null, "reflectance_percent": {"450 nm": 46, "550 nm": 53, "633 nm": 58, "650 nm": 59}, "permittivity_at_633_nm": {"ε1": -3.7, "ε2": 22}, "interband_ε2": {"0.5 eV": 28, "0.75 eV": 28, "1 eV": 35, "1.25 eV": 34, "1.5 eV": 31, "2 eV": 21, "3 eV": 12, "5 eV": 9.0}, "plasmonic_quality_−ε1/ε2_at_633_nm": 0.17, "colour_CIELAB": {"L*": 78, "a*": 1, "b*": 8, "C*": 8}, "sunlight_absorbed_by_an_opaque_piece_percent": 44, "daylight_through_a_10_nm_film_percent": 27, "width_of_hyperbolic_range_eV": 0.0, "absorption_of_a_small_sphere_in_water_um2_per_um3": {"400 to 700 nm": 17, "700 to 1350 nm": 4.0}, "mean_interband_ε2_from_800_to_2500_nm": 32}, "structure": {"cell": {"a": 3.486, "c": 20.026}, "sites": [["Hf", "2a", 0, 0, 0], ["Hf", "4f", "1/3", "2/3", 0.1297], ["B", "4f", "1/3", "2/3", 0.5722], ["Bi", "2b", 0, 0, 0.25]], "relaxed_in": "r²SCAN", "starting_structure": "a calculated one from the Open Quantum Materials Database"}, "ground_state": {"method": "r²SCAN", "program": "dft", "energy_above_hull_meV_per_atom": 73, "magnetic_order": "none"}, "notes_on_the_results": {"notes": ["The free electrons' plasma energy is 3.85 eV (4.3 across c and 2.6 along c). The plasmon is given for light polarised across c, where the crystal conducts best. That polarisation's ε₁ first rises through zero at 0.74 eV, but with an ε₂ of 36 that is too damped to count as a plasmon. The lowest zero that is sharp, or has little loss, is the plasmon at 18.37 eV.", "Up to 8 eV, the mean ε₂ of the transitions between bands has a local peak of 35 at 1.1 eV. For light polarised across c, the ε₂ of the transitions between bands is already over 1 at 0.3 eV, the lowest energy that is looked at, so no onset is given. A clear window, in which it stays under 1 just above the plasmon, is looked for only where the plasmon lies under 5 eV.", "At 633 nm, depending on the polarisation, it reflects 61% across c and 53% along c, a contrast of 8 points.", "The absorption of a small sphere of it in water has no strong, clear peak between 0.5 and 5 eV, but rises to 51 μm² per μm³ by 5 eV. The sphere's plasmon needs ε₁ near −3.5 and a small ε₂.", "From 2.03 eV to 2.97 eV, ε₁ is negative for one polarisation and positive for another, and that is the widest of several such stretches. But to count as hyperbolic it has to be larger in size than ε₂ in both, and no such range is 0.05 eV wide. Within that stretch it comes nearest at 2.28 eV, where ε is −5.5 + 15i across c and 4.7 + 13i along c."]}, "run_times": {"this_property": ["r²SCAN single point with independent-particle optics (12 atoms, 441 k-points, 193 bands, k·p interpolation between the k-points): 3.4 min on 4 vCPUs (Intel Xeon)."]}}